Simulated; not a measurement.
{"formula": "C8H6Br2HgN4", "space_group": "P2_1/c", "property": "Seebeck coefficient against doping and temperature", "of": {"carriers": "electrons"}, "method": {"name": "Boltzmann equation at a constant relaxation time, on r²SCAN's bands with spin–orbit coupling and without rVV10", "program": "The DFT code and BoltzTraP2 26.3.1", "known_error": "In our only tests with gaps over 1 eV in r²SCAN, on three oxides and TiCoSb, whose gaps reach 2.2 eV, it fell short of all 14 measured coefficients, typically by a third. Our checks add no k-points between the lines that a note describes, so a value can occasionally be off by several times what they show, above all where many bands cross near an edge, as in a supercell."}, "notes": ["Each mass is that of one parabolic band with as many electrons and the same conductivity or Seebeck coefficient.", "While one sign of carrier conducts, the coefficient depends on how the relaxation time changes with energy, and not on its length. The second set of values has scattering in proportion to the density of states, which in doped crystals missed measurements by more, nearly always falling short, and sometimes had the wrong sign.", "The highest power factor is sought among the dopings of 10¹⁷ to 10²¹ per cm³ that give the coefficient the carriers' own sign, and leave the Fermi level within 0.5 eV of the gap.", "Doping only moves the Fermi level in the static crystal's bands, which is crude at 10²¹ per cm³. Phonon drag and polarons are left out, and whether the crystal can be so doped or so heated isn't calculated.", "The remaining notes are on the crystal's structure and ground state.", "The gap in r²SCAN+rVV10 is typically 20 to 30% too narrow, by our tests."], "caution": "Some of these results are doubtful; see the notes after them.", "structure": {"cell": {"a": 10.716, "b": 3.947, "c": 12.744, "beta": 93.95}, "sites": [["Hg", "2a", 0, 0, 0], ["C", "4e", 0.2466, 0.2096, 0.3494], ["C", "4e", 0.3239, 0.0001, 0.9944], ["C", "4e", 0.3682, 0.1531, 0.3212], ["C", "4e", 0.4457, 0.0623, 0.967], ["N", "4e", 0.2255, 0.1133, 0.9354], ["N", "4e", 0.4674, 0.2341, 0.8793], ["H", "4e", 0.166, 0.1108, 0.3031], ["H", "4e", 0.3057, 0.6453, 0.5639], ["H", "4e", 0.3858, 0.0124, 0.2504], ["Br", "4e", 0.0906, 0.5978, 0.1413]], "relaxed_in": "r²SCAN+rVV10", "starting_structure": "a measured one from the Crystallography Open Database"}, "values": {"net_doping_per_cm3": [1e+18, 1e+19, 1e+20, 1e+21], "seebeck_coefficient_microvolt_per_K": {"300 K": [-677, -479, -280, -78], "600 K": [-715, -517, -318, -111], "900 K": [-733, -534, -335, -128]}, "seebeck_coefficient_with_scattering_by_density_of_states_microvolt_per_K": {"300 K": [-696, -498, -300, -108], "600 K": [-739, -541, -342, -133], "900 K": [-750, -552, -352, -141]}, "seebeck_coefficient_by_axis_microvolt_per_K": {"best conducting": {"300 K": [-693, -494, -295, -89], "600 K": [-726, -527, -328, -118], "900 K": [-739, -541, -341, -132]}, "second": {"300 K": [-629, -430, -229, -8], "600 K": [-662, -464, -264, -52], "900 K": [-689, -490, -291, -88]}, "third": {"300 K": [-648, -449, -247, null], "600 K": [-677, -479, -279, null], "900 K": [-730, -532, -335, null]}}, "conductivity_over_relaxation_time_1e18_per_ohm_m_s": {"300 K": [0.0079, 0.079, 0.78, 6.4], "600 K": [0.0065, 0.064, 0.64, 5.6], "900 K": [0.0055, 0.055, 0.54, 4.8]}, "conductivity_over_relaxation_time_by_axis_1e18_per_ohm_m_s": {"best conducting": {"300 K": [0.018, 0.18, 1.8, 17], "600 K": [0.016, 0.16, 1.6, 15], "900 K": [0.014, 0.14, 1.4, 13]}, "second": {"300 K": [0.0057, 0.057, 0.53, 2.4], "600 K": [0.003, 0.03, 0.29, 1.7], "900 K": [0.0021, 0.02, 0.2, 1.3]}, "third": {"300 K": [0.00021, 0.0021, 0.02, null], "600 K": [0.00013, 0.0013, 0.012, null], "900 K": [9.7e-05, 0.00096, 0.0094, null]}}, "fermi_level_above_the_conduction_band_bottom_eV": {"300 K": [-0.16, -0.1, -0.04, 0.05], "600 K": [-0.35, -0.23, -0.11, 0.04], "900 K": [-0.55, -0.37, -0.19, 0.02]}, "conductivity_mass_in_electron_masses": {"300 K": [3.5, 3.6, 3.6, 4.4], "600 K": [4.4, 4.4, 4.4, 5.1], "900 K": [5.1, 5.1, 5.2, 5.9]}, "seebeck_mass_in_electron_masses": {"300 K": [4.2, 4.1, 4.0, 2.7], "600 K": [2.8, 2.8, 2.7, 2.0], "900 K": [2.1, 2.1, 2.1, 1.6]}, "highest_power_factor_over_relaxation_time_1e10_W_per_m_K2_s": {"300 K": 7.6, "600 K": 9.3, "900 K": 9.5}, "doping_at_that_power_factor_per_cm3": {"300 K": 3e+20, "600 K": 4e+20, "900 K": 5e+20}, "seebeck_coefficient_at_that_power_factor_microvolt_per_K": {"300 K": -186, "600 K": -192, "900 K": -196}, "gap_of_these_bands_eV": 2.18}, "ground_state": {"method": "r²SCAN+rVV10", "program": "dft", "energy_above_hull_meV_per_atom": 273, "magnetic_order": "none"}, "notes_on_the_results": {"notes": ["The bands have a gap of 2.18 eV, against a gap of 2.21 eV without spin–orbit coupling.", "The sums count the calculated bands' states within 1.2 eV of the band edges, with BoltzTraP2's limit on the Fermi function's argument (fd._FD_XMAX) set to 60. For the second set, our script finds the mean squared velocity at each energy in bins of 0.005 meV, on up to eight randomly shifted k-meshes.", "BoltzTraP2 interpolated the bands from 558 k-points that symmetry leaves distinct, and misses further points near the edges by about 1 meV. The crystal's lattice planes lie up to 12.7 Å apart, so each k-point near a band edge was put on a line of 16 across the zone, at right angles to those planes. As a check, the sums were repeated with lines of half as many, and with a Fourier series that is smoother from one line to the next, each time with other random shifts. That changes the given tables of Seebeck coefficients and conductivities by 5% or less, with a coefficient's size taken as at least 86 μV/K and at most 500. Any that it changes by over 5%, or doesn't give, is null, as is an axis's coefficient wherever its conductivity is. So is any mass or power factor that rests on one, or itself changes by over 10%, or whose best doping isn't settled.", "The values without an axis are for grains of all orientations side by side. In so low a symmetry the axes are the conductivity's principal ones, which are found anew at each doping and temperature. It can conduct under 5% as well along the third as it does at best, so the coefficient there is of little use.", "The remaining notes are on the crystal's structure and ground state.", "Its volume ends 5% smaller than in the measured structure from which it began. The calculation leaves out thermal and zero-point expansion."]}, "run_times": {"this_property": ["r²SCAN single point (42 atoms, 20 k-points): 19 s on 4 vCPUs (AMD EPYC).", "r²SCAN single point (42 atoms, 84 k-points): 17 s on 16 vCPUs (AMD EPYC).", "r²SCAN single point with band energies, 3 runs (42 atoms, 20 k-points): from 7 s (bands at 10 k-points) to 19 s (bands at 65 k-points) on 16 vCPUs (AMD EPYC), summing to 41 s.", "r²SCAN+SOC single point with band energies, 2 runs (42 atoms, 20 k-points): 53 s (bands at 28 k-points) and 66 s (bands at 116 k-points) on 16 vCPUs (AMD EPYC).", "r²SCAN+SOC single point with band energies, 3 runs (42 atoms, 20 k-points, bands at 148 k-points): 89 s to 5.2 min each on 16 vCPUs (Intel Xeon), summing to 8.4 min.", "BoltzTraP2, band interpolation and Boltzmann transport, 3 runs (42 atoms, 16 bands): from 17 s (286 irreducible k-points) to 26 s (558 irreducible k-points) on 4 vCPUs (AMD EPYC), summing to 65 s.", "Together these used 3.1 vCPU-hours."]}}